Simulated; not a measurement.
{"formula": "Rh6IrZn", "space_group": "C2/m", "property": "Bader charges", "method": {"name": "r²SCAN, with Bader's analysis of the density", "program": "our DFT code", "known_error": "In our tests on over 100 crystals, our DFT code's and VASP's mean charges of an element differed by 0.01 e in the median, and by about 0.3 e at most, in perchlorates, where our DFT code's match a calculation with all the electrons."}, "notes": ["Sites are numbered by element in the order of the structure's list, and are given only where an element's atoms differ by 0.05 e or more.", "A Bader charge is not an oxidation state: in a salt it's usually smaller, and in an alloy it also counts how the atoms share the space.", "Our own script averages the atoms' charges, and gives any maximum of the density on a bond between two like atoms of a non-metal or metalloid to those atoms.", "Electrons between the atoms, as in an electride, count as an atom's unless the density has a maximum there.", "The values leave out spin–orbit coupling."], "values": {"mean_charges_e": {"Rh": -0.06, "Ir": -0.15, "Zn": 0.49}, "charges_of_unlike_sites_e": {"Rh1": -0.01, "Rh2": -0.12, "Rh3": -0.03}, "mean_basin_volumes_Å3": {"Rh": 14.0, "Ir": 15.2, "Zn": 10.4}}, "structure": {"cell": {"a": 8.472, "b": 3.808, "c": 7.641, "beta": 116.95}, "sites": [["Rh", "4i", 0.246, 0, 0.8716], ["Rh", "4i", 0.2512, 0, 0.3771], ["Rh", "4i", 0.4983, 0, 0.7545], ["Ir", "2a", 0, 0, 0], ["Zn", "2c", 0, 0, 0.5]], "relaxed_in": "r²SCAN", "starting_structure": "a calculated one from the Alexandria database"}, "ground_state": {"method": "r²SCAN", "program": "our DFT code", "energy_above_hull_meV_per_atom": 22, "magnetic_order": "none"}, "run_times": {"this_property": ["Our DFT code, r²SCAN single point with Bader charges (8 atoms, 882 k-points): 24 s on 16 vCPUs (Intel Xeon)."]}}